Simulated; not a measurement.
{"formula": "YIn3Se4", "space_group": "R-3m", "property": "spin–orbit splittings at the band edges", "method": {"name": "r²SCAN with spin–orbit coupling", "program": "dft", "known_error": "In our tests on 11 semiconductors with no atom heavier than tellurium, r²SCAN's split-off energies were typically 5% under the measured ones (in Carrier and Wei, arXiv:cond-mat/0403409), while its gaps are usually too narrow, and its spin splittings have had only one test against measurement (Sakano et al., arXiv:1205.3005)."}, "notes": ["The bands, and so the gap, were made self-consistent with spin–orbit coupling, with no atom moved.", "The crystal has an inversion, which with time reversal keeps every level twofold, so no band's spins are split.", "Coordinates of k are in the reciprocal axes of the conventional cell."], "caution": "The crystal's structure or ground state is in some doubt; see the notes after the results.", "structure": {"cell": {"a": 4.064, "c": 45.291}, "sites": [["Y", "3a", 0, 0, 0], ["In", "3b", 0, 0, 0.5], ["In", "6c", 0, 0, 0.2483], ["Se", "6c", 0, 0, 0.1329], ["Se", "6c", 0, 0, 0.3694]], "relaxed_in": "r²SCAN+rVV10", "starting_structure": "a calculated one from the Alexandria database"}, "values": {"r²SCAN_gap_without_the_coupling_eV": 0.18, "r²SCAN_gap_with_the_coupling_eV": 0.16, "valence_top_at": "Γ", "conduction_bottom_at": "near k = (0.32, 0.33, 0.06)", "valence_spin_splitting_meV": 0, "valence_spin_splitting_coefficient_α_eV_Å": 0, "conduction_spin_splitting_meV": 0, "conduction_spin_splitting_coefficient_α_eV_Å": 0}, "ground_state": {"method": "r²SCAN+rVV10", "program": "dft", "energy_above_hull_meV_per_atom": 69, "magnetic_order": "none"}, "notes_on_the_results": {"notes": ["Without the coupling, neither edge is a threefold level that lies clear of the other bands, so no split-off energy is given.", "The remaining notes are on the crystal's structure and ground state.", "In r²SCAN+rVV10, a gap as narrow as this crystal's is often half the real one, or less."]}, "run_times": {"this_property": ["r²SCAN single point, 2 runs (8 atoms): 5 s (49 k-points) and 8 s (196 k-points) on 4 vCPUs (AMD EPYC).", "r²SCAN single point with band energies, 3 runs (8 atoms, 128 k-points): from 6 s (bands at 11 k-points) to 12 s (bands at 89 k-points) on 4 vCPUs (AMD EPYC), summing to 25 s.", "r²SCAN+SOC single point with band energies (8 atoms, 100 k-points, with a search for the band edges over many further k-points): 17 s on 16 vCPUs (AMD EPYC).", "Together these used 7.1 vCPU-minutes."]}}